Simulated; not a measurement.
{"formula": "LiH", "space_group": "Fm-3m", "property": "the elastic constants, and the bulk, shear and Young's moduli", "method": {"name": "small strains, starting from the crystal as relaxed in optB88-vdW", "program": "VASP 6.6.1", "run_in": "optB88-vdW", "as_run": ["VASP strained the relaxed crystal, in optB88-vdW."], "in_general": "The cell is strained slightly along each independent direction, its atoms are relaxed, and the elastic constants are read from the stresses, in the ground state's own method and magnetic order. The moduli are Hill's means for a dense polycrystal at 0 K. They say how a perfect crystal gives at first, and nothing of when it yields or breaks. Our DFT code, VASP or ABINIT gives the forces and stresses, and our own scripts fit the constants to them. Outside our DFT code they also relax the atoms, and they correct VASP's stress for its cutoff."}, "notes": ["VASP strained the relaxed crystal, in optB88-vdW."], "values": {"bulk_modulus_in_GPa": 36, "shear_modulus_in_GPa": 43, "Young's_modulus_in_GPa": 92}, "structure": {"cell": {"a": 4.003}, "sites": [["Li", "4a", 0, 0, 0], ["H", "4b", 0.5, 0.5, 0.5]], "relaxed_in": "optB88-vdW", "starting_structure": "a measured one, of the deuterated compound, from the Crystallography Open Database"}, "notes_on_the_results": {"notes": ["Elastic constants in GPa (atoms relaxed under strains of about 1%): C₁₁ = 79.5, C₁₂ = 13.8, C₄₄ = 51.0.", "A polycrystal, by Hill's mean: bulk modulus 35.7 GPa, shear modulus 42.7 GPa, Young's modulus 91.6 GPa, Poisson's ratio 0.07."]}, "run_times": {"this_calculation": ["The learned potential PET-OMat, finite-difference Hessian to precondition DFT's relaxation, 2 runs (2 atoms): 1 s each on 4 vCPUs (AMD EPYC).", "VASP, optB88-vdW relaxation in a fixed cell for the elastic constants, 2 runs (2 atoms, 10×10×10 k-mesh, 1 step): 8 to 15 s each on 16 vCPUs (AMD EPYC).", "Together these used 6.3 vCPU-minutes."]}}